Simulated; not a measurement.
{"formula": "Sr10(PO4)6S", "space_group": "P-3", "property": "Seebeck coefficient against doping and temperature", "of": {"carriers": "electrons"}, "method": {"name": "Boltzmann equation at a constant relaxation time, on HSE06's bands with spin–orbit coupling, as our own script fitted them to its levels and r²SCAN's", "program": "The DFT code and BoltzTraP2 26.3.1", "known_error": "In our only tests with gaps over 1 eV in r²SCAN, on three oxides and TiCoSb, whose gaps reach 2.2 eV, it fell short of all 14 measured coefficients, typically by a third. Our checks add no k-points between the lines that a note describes, so a value can occasionally be off by several times what they show, above all where many bands cross near an edge, as in a supercell."}, "notes": ["Each mass is that of one parabolic band with as many electrons and the same conductivity or Seebeck coefficient.", "The values without an axis are for grains of all orientations side by side.", "While one sign of carrier conducts, the coefficient depends on how the relaxation time changes with energy, and not on its length. The second set of values has scattering in proportion to the density of states, which in doped crystals missed measurements by more, nearly always falling short, and sometimes had the wrong sign.", "The highest power factor is sought among the dopings of 10¹⁷ to 10²¹ per cm³ that give the coefficient the carriers' own sign, and leave the Fermi level within 0.5 eV of the gap.", "Doping only moves the Fermi level in the static crystal's bands, which is crude at 10²¹ per cm³. Phonon drag and polarons are left out, and whether the crystal can be so doped or so heated isn't calculated.", "The remaining notes are on the crystal's structure and ground state.", "The gap in r²SCAN is typically 20 to 30% too narrow, by our tests."], "structure": {"cell": {"a": 9.825, "c": 7.216}, "sites": [["Sr", "2d", "1/3", "2/3", 0.0192], ["Sr", "2d", "1/3", "2/3", 0.5212], ["Sr", "6g", 0.0133, 0.2584, 0.7583], ["P", "6g", 0.0299, 0.3993, 0.2527], ["O", "6g", 0.0661, 0.312, 0.4056], ["O", "6g", 0.0999, 0.3813, 0.0694], ["O", "6g", 0.1135, 0.5778, 0.2936], ["O", "6g", 0.1495, 0.6697, 0.7613], ["S", "1a", 0, 0, 0]], "relaxed_in": "r²SCAN", "starting_structure": "a measured one from the Crystallography Open Database"}, "values": {"net_doping_per_cm3": [1e+18, 1e+19, 1e+20, 1e+21], "seebeck_coefficient_microvolt_per_K": {"300 K": [-468, -274, -110, -26], "600 K": [-568, -371, -187, -49], "900 K": [-623, -425, -234, -66]}, "seebeck_coefficient_with_scattering_by_density_of_states_microvolt_per_K": {"300 K": [-413, -220, -60, -53], "600 K": [-503, -306, -125, -73], "900 K": [-568, -371, -186, -88]}, "seebeck_coefficient_by_axis_microvolt_per_K": {"a": {"300 K": [-459, -264, -94, 39], "600 K": [-535, -338, -146, 41], "900 K": [-571, -373, -176, 31]}, "c": {"300 K": [-477, -283, -123, -36], "600 K": [-592, -395, -212, -62], "900 K": [-650, -453, -260, -79]}}, "conductivity_over_relaxation_time_1e18_per_ohm_m_s": {"300 K": [0.034, 0.33, 3.0, 17], "600 K": [0.028, 0.28, 2.6, 17], "900 K": [0.024, 0.24, 2.3, 16]}, "conductivity_over_relaxation_time_by_axis_1e18_per_ohm_m_s": {"a": {"300 K": [0.025, 0.25, 2.1, 3.2], "600 K": [0.018, 0.18, 1.5, 3.1], "900 K": [0.013, 0.12, 1.1, 2.9]}, "c": {"300 K": [0.051, 0.51, 5.0, 44], "600 K": [0.049, 0.49, 4.8, 44], "900 K": [0.047, 0.47, 4.6, 43]}}, "fermi_level_above_the_conduction_band_bottom_eV": {"300 K": [-0.08, -0.01, 0.08, 0.29], "600 K": [-0.21, -0.09, 0.05, 0.3], "900 K": [-0.38, -0.2, 0.0, 0.3]}, "conductivity_mass_in_electron_masses": {"300 K": [0.84, 0.85, 0.93, 1.7], "600 K": [0.99, 1.0, 1.1, 1.7], "900 K": [1.2, 1.2, 1.2, 1.7]}, "seebeck_mass_in_electron_masses": {"300 K": [0.82, 0.83, 0.87, 0.87], "600 K": [0.89, 0.89, 0.92, 0.82], "900 K": [0.91, 0.91, 0.92, 0.75]}, "highest_power_factor_over_relaxation_time_1e10_W_per_m_K2_s": {"300 K": 3.7, "600 K": 9.5, "900 K": 14}, "doping_at_that_power_factor_per_cm3": {"300 K": 7e+19, "600 K": 2e+20, "900 K": 2e+20}, "seebeck_coefficient_at_that_power_factor_microvolt_per_K": {"300 K": -132, "600 K": -150, "900 K": -166}, "gap_of_these_bands_eV": 4.69}, "ground_state": {"method": "r²SCAN", "program": "dft", "energy_above_hull_meV_per_atom": 0, "magnetic_order": "none"}, "notes_on_the_results": {"notes": ["The bands are r²SCAN's, corrected by a fit to HSE06's own levels at 33 k-points. Near the edges the fit misses a point that is left out of it by about 2 meV, on average.", "The bands have a gap of 4.69 eV, against a gap of 3.88 eV in r²SCAN with spin–orbit coupling.", "Within 0.3 eV of their bottom, the conduction bands have minima at Γ (one valley).", "The sums count the calculated bands' states within 1.2 eV of the band edges, with BoltzTraP2's limit on the Fermi function's argument (fd._FD_XMAX) set to 60. For the second set, our script finds the mean squared velocity at each energy in bins of 0.005 meV, on up to eight randomly shifted k-meshes.", "BoltzTraP2 interpolated the bands from 372 k-points that symmetry leaves distinct, and misses further points near the edges by about 1 meV. The crystal's lattice planes lie up to 8.5 Å apart, so each k-point near a band edge was put on a line of 16 across the zone, at right angles to those planes. As a check, the sums were repeated with lines of half as many, with other random shifts. That changes the given tables of Seebeck coefficients and conductivities by 1% or less, with a coefficient's size taken as at least 86 μV/K and at most 500."]}, "run_times": {"this_property": ["r²SCAN+SOC single point with band energies, 6 runs (41 atoms, 18 k-points): from 22 s (bands at 3 k-points) to 74 s (bands at 32 k-points) on 16 vCPUs (AMD EPYC), summing to 4.7 min.", "Gaussian-process model of a hybrid's correction to the bands, 3 runs: 1 to 2 s each on 4 vCPUs (Intel Xeon), summing to 5 s.", "HSE06+SOC single point with band energies, 5 runs (41 atoms, 9 k-points, bands at 6 k-points, light settings): 2.9 to 3.6 min each on 32 vCPUs (AMD EPYC), summing to 16 min.", "r²SCAN+SOC single point with band energies, 6 runs (41 atoms, 18 k-points): from 1.9 min to 5.5 min (both of those: bands at 51 k-points) on 16 vCPUs (Intel Xeon), summing to 19 min.", "BoltzTraP2, band interpolation and Boltzmann transport, 2 runs (41 atoms, 4 bands): 10 s (192 irreducible k-points) and 12 s (372 irreducible k-points) on 4 vCPUs (AMD EPYC).", "BoltzTraP2, band interpolation and search for valleys (41 atoms, 4 bands, 69 irreducible k-points): 2 s on 4 vCPUs (AMD EPYC).", "Together these used 15 vCPU-hours."]}}